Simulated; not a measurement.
{"formula": "Pd2AuAl3", "space_group": "P4/mmm", "property": "orbital make-up of the electronic states", "method": {"name": "r²SCAN, with Löwdin's projections of the states", "program": "our DFT code", "known_error": "In our tests on 61 crystals, our DFT code and VASP agreed within 0.05 eV on a centre and 1 point on a share nine times in ten, but another choice of orbitals often changes a share by 10 to 60% of itself, and typically moves a centre by 0.1 eV, or by 0.3 for an early metal's d and 0.7 for a metal's p."}, "notes": ["Our DFT code projects the states on free atoms' orbitals, made orthogonal by Löwdin's method, and our own script averages over energy, so counts and shares are approximate.", "A shell's centre is the mean energy of the middle 80% of its filled states, over all its element's atoms, and its marks are the means around their 10% and 90% points. Its count includes its share of the bonds, so a formally empty shell has one too.", "Energies are from the Fermi level, and states are counted down to −12 eV, or −17 for Al 3p. A shell may have gaps between its marks, so its centre is a mean and needn't be a level. Weight in a distant band can pull a mark far out, and the centre too.", "Densities of states are of both spins, and are converged to about 5%, except beside narrow peaks and in dips. Those at the Fermi level are averaged over about 0.1 eV, so beside a steep edge they take in its tail.", "The rest of the states lies in shells that aren't named, such as most elements' outer s, or in no orbital, as between the atoms. Most metals' empty p shells aren't projected on, so their neighbours' counts and shares take in part of that weight.", "These states are calculated without spin–orbit coupling, which would split Au 5d."], "structure": {"cell": {"a": 3.094, "c": 9.263}, "sites": [["Pd", "2g", 0, 0, 0.3368], ["Au", "1a", 0, 0, 0], ["Al", "1d", 0.5, 0.5, 0.5], ["Al", "2h", 0.5, 0.5, 0.1792]], "relaxed_in": "r²SCAN", "starting_structure": "a calculated one from the Alexandria database"}, "values": {"filled_shells": {"Pd 4d": {"electrons_per_atom": 9.4, "centre_eV": -4.24, "lower_mark_eV": -6.2, "upper_mark_eV": -2.4}, "Au 5d": {"electrons_per_atom": 9.6, "centre_eV": -6.07, "lower_mark_eV": -7.8, "upper_mark_eV": -4.0}, "Al 3p": {"electrons_per_atom": 2.3, "centre_eV": -4.64, "lower_mark_eV": -8.6, "upper_mark_eV": -0.9}}, "states_at_the_fermi_level_per_eV_per_atom": 0.24, "mean_states_per_eV_per_atom_in_ranges_from_the_fermi_level": {"−1.5 to 0 eV": 0.33, "−0.3 to 0 eV": 0.26, "0 to 0.3 eV": 0.24, "0 to 1.5 eV": 0.21}, "shares_at_the_fermi_level_percent": {"Al 3p": 50, "Pd 4d": 22, "Au 5d": 4, "the rest": 24}, "states_at_the_fermi_level_per_eV_per_atom_of_its_element": {"Pd 4d": 0.16, "Au 5d": 0.061, "Al 3p": 0.24}}, "ground_state": {"method": "r²SCAN", "program": "our DFT code", "energy_above_hull_meV_per_atom": 59, "magnetic_order": "none"}, "notes_on_the_results": {"notes": ["Within 1.5 eV of the Fermi level the density of states, per eV and atom and averaged over about 0.1 eV, is highest (0.49) at −1.35 eV. It stays above half of that from −2.03 to −0.03 eV, which reaches beyond those 1.5 eV. Within 1.5 eV of the Fermi level it is lowest (0.18) at +1.10 eV."]}, "run_times": {"this_property": ["Our DFT code, r²SCAN single point with density of states (6 atoms, 484 k-points, 3,087-point k-mesh for the density of states): 20 s on 4 vCPUs (AMD EPYC)."]}}